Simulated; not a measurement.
{"formula": "HfTi3Si4", "space_group": "Pm", "property": "relaxed structure and formation energy", "method": {"name": "r²SCAN", "program": "dft", "known_error": "On alloys and other crystals with few anions or none in our tests, it missed measured formation enthalpies by 0.05 eV per atom and volumes by 1.5% on average. Its competing phases and elements may have used any of our builds. Put on one zero, their energies agreed within 0.13 meV per atom in nine of ten, but about one magnetic run in fifty ended in another state."}, "notes": ["A learned potential took the relaxation's first steps, and DFT finished it. No distortion of lower symmetry was looked for, except any that an order of spins or orbitals brings, so the crystal may be unstable against one.", "The values with spin–orbit coupling rest on a further run, with no atom moved. All the others leave it out.", "The hull is built from a list of measured and predicted phases of these elements, in the same method. Most of those were relaxed by a learned potential and then loosely by DFT, which in a few left the potential's cell as it was.", "In our tests the cohesive energies of 22 transition metals missed by 0.4 eV per atom on average, and a compound carries its elements' errors in proportion.", "The states at the Fermi level are averaged over about 0.1 eV.", "A label such as Ti1 counts that element's sites, in the structure's order.", "The formation energy is relative to hcp Hf, ω-Ti (lower in r²SCAN than its usual form) and diamond Si.", "The TiSi₂ in the mixture lies 23 meV per atom below its usual form, which is in space group Fddd (COD 1532210).", "Our list of phases has no other structure of this formula, so none was compared."], "structure": {"cell": {"a": 5.059, "b": 3.666, "c": 6.613, "beta": 90.5}, "sites": [["Hf", "1a", 0, 0, 0], ["Ti", "1a", 0.2435, 0, 0.4992], ["Ti", "1b", 0.4972, 0.5, 0.1481], ["Ti", "1b", 0.7435, 0.5, 0.6475], ["Si", "1a", 0.5132, 0, 0.8633], ["Si", "1a", 0.7225, 0, 0.3716], ["Si", "1b", 0.0143, 0.5, 0.2912], ["Si", "1b", 0.2326, 0.5, 0.7697]], "relaxed_in": "r²SCAN", "before_relaxation": {"source": "a calculated one from the Open Quantum Materials Database", "space_group": "Pm", "cell": {"a": 5.073, "b": 3.676, "c": 6.635, "beta": 90.53}, "sites": [["Hf", "1a", 0, 0, 0], ["Ti", "1a", 0.2438, 0, 0.4991], ["Ti", "1b", 0.4975, 0.5, 0.1478], ["Ti", "1b", 0.7431, 0.5, 0.6475], ["Si", "1a", 0.5135, 0, 0.8632], ["Si", "1a", 0.7212, 0, 0.3717], ["Si", "1b", 0.0162, 0.5, 0.2917], ["Si", "1b", 0.2311, 0.5, 0.7686]]}}, "values": {"formation_energy_eV_per_atom": -0.797, "energy_above_hull_meV_per_atom": 17, "cohesive_energy_eV_per_atom": 5.68, "band_gap_eV": 0.0, "states_at_fermi_level_per_eV_per_atom": 0.24, "unenhanced_sommerfeld_coefficient_mJ_per_K2_per_mol_of_atoms": 0.56, "density_g_per_cm3": 5.88, "volume_Å3_per_atom": 15.33, "magnetic_order": "none", "formation_energy_with_spin_orbit_eV_per_atom": -0.798, "band_gap_with_spin_orbit_eV": 0.0, "states_at_fermi_level_with_spin_orbit_per_eV_per_atom": 0.23, "dimensions_of_bonding": 3, "is_polar": true, "nearest_neighbours_Å": {"Si–Si": 2.4, "Ti–Si": 2.56, "Hf–Si": 2.62}, "neighbours": {"Hf": "7 Si at 2.62 to 2.84 Å and 8 Ti at 3.23 to 3.54 Å", "Ti1": "7 Si (4 at 2.56, 1 at 2.57 and 2 at 2.76 Å), 6 Ti (2 at 3.23, 2 at 3.27 and 2 at 3.28 Å) and 2 Hf at 3.51 and 3.54 Å", "Ti2": "7 Si at 2.61 to 2.83 Å, 2 Ti at 3.23 Å and 4 Hf (2 at 3.26 and 2 at 3.29 Å)", "Ti3": "7 Si at 2.59 to 2.74 Å, 2 Hf at 3.23 Å and 4 Ti (2 at 3.27 and 2 at 3.28 Å)", "Si1, Si3 and Si4": "2 Si at 2.40 to 2.42 Å, 5 Ti at 2.56 to 2.83 Å and 2 Hf at 2.62 to 2.76 Å", "Si2": "2 Si at 2.42 Å, 6 Ti at 2.57 to 2.76 Å and 1 Hf at 2.84 Å"}, "shortest_distances_of_other_pairs_Å": {"Hf–Hf": 3.67}, "lowest_mixture_of_other_formulas": [{"formula": "Hf2Ti3Si4", "space_group": "P2_1/c", "share_of_atoms": 0.562, "formation_energy_eV_per_atom": -0.911, "structure_is_from": "Alexandria"}, {"formula": "TiSi", "space_group": "Pnma", "share_of_atoms": 0.25, "formation_energy_eV_per_atom": -0.796, "structure_is_from": "the Materials Project"}, {"formula": "TiSi2", "space_group": "Cmcm", "share_of_atoms": 0.188, "formation_energy_eV_per_atom": -0.547, "structure_is_from": "the Materials Project"}], "energy_above_that_mixture_meV_per_atom": 17}, "notes_on_the_results": {"notes": ["The relaxed crystal is itself among the listed phases, one from OQMD.", "No lower state came from starting with parallel spins.", "It has no gap, as the valence and conduction bands overlap, by at least 0.41 eV.", "With spin–orbit coupling it has no gap, as the valence and conduction bands overlap by at least 0.42 eV. Without it there is none, as they overlap by at least 0.41 eV. The two overlaps come from different k-points, so a change in them needn't all be the coupling's."]}, "run_times": {"relaxation_and_ground_state": ["The learned potential PET-MAD, first guess at the structure, which DFT may not use (8 atoms): 15 s on 4 vCPUs (AMD EPYC).", "r²SCAN single point, 4 runs (8 atoms): from 15 s (280 k-points, light settings) to 26 s (280 k-points, spin-polarised, light settings) on 4 vCPUs (AMD EPYC), summing to 83 s.", "r²SCAN single point (8 atoms, 700 k-points): 12 s on 16 vCPUs (AMD EPYC).", "r²SCAN relaxation, 2 runs (8 atoms): 12 s (320 k-points, 6 steps) and 17 s (700 k-points, 4 steps) on 16 vCPUs (AMD EPYC).", "r²SCAN single point with band energies, 2 runs (8 atoms, 336 k-points): 14 s (bands at 484 k-points) and 27 s (bands at 1,646 k-points) on 16 vCPUs (AMD EPYC).", "r²SCAN single point with band energies, 2 runs (8 atoms, 336 k-points): 20 s (bands at 35 k-points) and 23 s (bands at 58 k-points) on 4 vCPUs (AMD EPYC).", "r²SCAN single point with density of states (8 atoms, 160 k-points, 1,280-point k-mesh for the density of states): 11 s on 16 vCPUs (AMD EPYC).", "r²SCAN+SOC single point with density of states (8 atoms, 160 k-points, 1,280-point k-mesh for the density of states): 37 s on 16 vCPUs (AMD EPYC).", "r²SCAN+SOC single point with band energies (8 atoms, 160 k-points, bands at 16 k-points): 13 s on 16 vCPUs (AMD EPYC).", "Together these used 48 vCPU-minutes."]}}